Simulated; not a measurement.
{"formula": "Y11Zn4Al9", "space_group": "Cmmm", "property": "relaxed structure and formation energy", "method": {"name": "r²SCAN", "program": "dft", "known_error": "On alloys and other crystals with few anions or none in our tests, it missed measured formation enthalpies by 0.05 eV per atom and volumes by 1.5% on average. Its competing phases and elements may have used any of our builds. Put on one zero, their energies agreed within 0.13 meV per atom in nine of ten, but about one magnetic run in fifty ended in another state."}, "notes": ["A learned potential took the relaxation's first steps, and DFT finished it. No distortion of lower symmetry was looked for, except any that an order of spins or orbitals brings, so the crystal may be unstable against one.", "The hull is built from a list of measured and predicted phases of these elements, in the same method. Most of those were relaxed by a learned potential and then loosely by DFT, which in a few left the potential's cell as it was.", "In our tests the cohesive energies of 22 transition metals missed by 0.4 eV per atom on average, and a compound carries its elements' errors in proportion.", "The states at the Fermi level are averaged over about 0.1 eV.", "A label such as Y1 counts that element's sites, in the structure's order.", "The formation energy is relative to hcp Y (ferromagnetic in r²SCAN, unlike the real metal; the moments lower that metal by about 40 meV per Y atom), hcp Zn and fcc Al.", "Our list of phases has no other structure of this formula, so none was compared."], "values": {"formation_energy_eV_per_atom": -0.424, "energy_above_hull_meV_per_atom": 50, "cohesive_energy_eV_per_atom": 3.9, "band_gap_eV": 0.0, "states_at_fermi_level_per_eV_per_atom": 0.5, "unenhanced_sommerfeld_coefficient_mJ_per_K2_per_mol_of_atoms": 1.18, "density_g_per_cm3": 4.55, "volume_Å3_per_atom": 22.56, "magnetic_order": "none", "dimensions_of_bonding": 3, "is_polar": false, "nearest_neighbours_Å": {"Al–Al": 2.86, "Zn–Al": 2.86, "Y–Zn": 2.88, "Y–Al": 3.13}, "neighbours": {"Y1": "8 Al at 3.13 Å and 4 Y (2 at 3.45 and 2 at 3.63 Å) [cuboctahedron]", "Y2 and Y4": "4 Zn at 2.88 to 2.89 Å, 6 Al at 3.16 to 3.31 Å and 2 Y at 3.63 Å", "Y3": "8 Al (4 at 3.20 and 4 at 3.38 Å) and 5 Y (2 at 3.29, 1 at 3.45 and 2 at 3.63 Å)", "Y5": "2 Zn at 2.88 Å, 6 Al (2 at 3.13, 2 at 3.19 and 2 at 3.24 Å) and 4 Y (1 at 3.18, 1 at 3.29 and 2 at 3.63 Å)", "Zn": "3 Al (1 at 2.86, 1 at 2.88 and 1 at 3.06 Å) and 6 Y (4 at 2.88 and 2 at 2.89 Å)", "Al1": "4 Zn at 3.06 Å and 8 Y at 3.31 Å", "Al2 and Al3": "1 Al at 2.86 to 2.97 Å, 1 Zn at 2.86 to 2.88 Å and 8 Y at 3.13 to 3.38 Å"}, "shortest_distances_of_other_pairs_Å": {"Zn–Zn": 3.63}, "lowest_mixture_of_other_formulas": [{"formula": "YAl", "space_group": "Pbcm", "share_of_atoms": 0.583, "formation_energy_eV_per_atom": -0.479, "structure_is_by_analogy": true}, {"formula": "YZnAl", "space_group": "Pnma", "share_of_atoms": 0.25, "formation_energy_eV_per_atom": -0.52, "structure_is_by_analogy": true}, {"formula": "YZn", "space_group": "Pm-3m", "share_of_atoms": 0.167, "formation_energy_eV_per_atom": -0.386}], "energy_above_that_mixture_meV_per_atom": 50}, "structure": {"cell": {"a": 14.083, "b": 21.197, "c": 3.628}, "sites": [["Y", "2a", 0, 0, 0], ["Y", "4g", 0.3031, 0, 0], ["Y", "4i", 0, 0.1629, 0], ["Y", "4i", 0, 0.3693, 0], ["Y", "8p", 0.2326, 0.176, 0], ["Zn", "8q", 0.1541, 0.3982, 0.5], ["Al", "2c", 0.5, 0, 0.5], ["Al", "8q", 0.1016, 0.2676, 0.5], ["Al", "8q", 0.1472, 0.0702, 0.5]], "relaxed_in": "r²SCAN", "before_relaxation": {"source": "a calculated one from the Alexandria database", "space_group": "Cmmm", "cell": {"a": 14.122, "b": 21.221, "c": 3.65}, "sites": [["Y", "2a", 0, 0, 0], ["Y", "4g", 0.2985, 0, 0], ["Y", "4i", 0, 0.1625, 0], ["Y", "4i", 0, 0.3666, 0], ["Y", "8p", 0.2335, 0.1753, 0], ["Zn", "8q", 0.1522, 0.3991, 0.5], ["Al", "2c", 0.5, 0, 0.5], ["Al", "8q", 0.1028, 0.2659, 0.5], ["Al", "8q", 0.1445, 0.071, 0.5]]}}, "notes_on_the_results": {"notes": ["No lower state came from starting with parallel or opposed spins."]}, "run_times": {"relaxation_and_ground_state": ["The learned potential PET-MAD, first guess at the structure, which DFT may not use (24 atoms): 14 s on 4 vCPUs (AMD EPYC).", "r²SCAN single point, 2 runs (24 atoms): 19 s (64 k-points, light settings) and 32 s (24 k-points, spin-polarised) on 4 vCPUs (AMD EPYC).", "r²SCAN single point, 12 runs: from 7 s (24 atoms, 90 k-points, light settings) to 34 s (24 atoms, 64 k-points, spin-polarised, light settings) on 16 vCPUs (AMD EPYC), summing to 3.9 min.", "r²SCAN relaxation (24 atoms, 90 k-points, 6 steps): 24 s on 16 vCPUs (AMD EPYC).", "r²SCAN single point with band energies (24 atoms, 99 k-points, bands at 104 k-points): 31 s on 16 vCPUs (AMD EPYC).", "Together these used 82 vCPU-minutes."]}}